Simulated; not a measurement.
{"formula": "Sr2Fe2As2N", "space_group": "C2/m", "property": "refractive index and optical absorption", "method": {"name": "r²SCAN by independent particles, moved to HSE06's gap, without excitons, local fields, phonons or spin–orbit coupling", "program": "dft", "known_error": "We have no test on magnets, and in our tests on 54 other crystals with direct gaps over 1.2 eV, it missed the refractive index measured below the gap by 3% on average."}, "notes": ["HSE06 can open a false gap in a magnetic chalcogenide, pnictide or intermetallic compound of V, Cr, Fe, Co or Ni that is really a metal, or make a real gap far too wide: in one of our tests three times the measured one.", "The onsets share the error of HSE06's gap. In our tests on 44 magnetic insulators of 3d metals, HSE06 missed the measured gap, mostly an edge of absorption, by 0.7 eV on average, and was usually too wide.", "The remaining notes are on the crystal's structure and ground state.", "r²SCAN's large moments can open a gap in a chalcogenide or pnictide of Fe, Co or Ni that is really a metal, as FeSe is, though a real gap may also be over twice as wide.", "r²SCAN can choose the wrong magnetic order, or give one to a crystal that really has none."], "caution": "Some of these results are doubtful; see the notes after them.", "values": {"refractive_index_at_long_wavelengths": 3.48, "electronic_permittivity": 12.1, "refractive_index_at_589_nm": 3.89, "refractive_index_at_589_nm_by_polarisation": {"at 4° from c": 3.27, "along b": 3.91, "nearly perpendicular to the bc plane": 4.48}, "birefringence_at_long_wavelengths": 0.42, "birefringence_at_589_nm": 1.21, "abbe_number": null, "onset_of_direct_absorption_at_1_per_μm_eV": 1.32, "onset_above_band_gap_eV": 0.08, "onset_of_direct_absorption_at_10_per_μm_eV": 1.63, "direct_absorption_at_589_nm_per_μm": 34, "efficiency_of_an_ideal_solar_cell_0.5_μm_thick_by_direct_absorption_percent": 30.8}, "structure": {"cell": {"a": 11.432, "b": 3.969, "c": 7.228, "beta": 122.27}, "sites": [["Sr", "4i", 0.4489, 0, 0.7056], ["Fe", "4i", 0.1798, 0, 0.066], ["As", "4i", 0.1875, 0, 0.7301], ["N", "2a", 0, 0, 0]], "relaxed_in": "r²SCAN", "starting_structure": "a calculated one from the Alexandria database"}, "ground_state": {"method": "r²SCAN", "program": "dft", "energy_above_hull_meV_per_atom": 0, "magnetic_order": "antiferromagnetic"}, "notes_on_the_results": {"notes": ["Every transition is moved up by 0.65 eV, which makes the least direct gap 1.27 eV, as in HSE06. The band gap in HSE06 is 1.24 eV, and without phonons nothing is absorbed between the two.", "The transition across r²SCAN's least direct gap is forbidden or nearly so: its Kane energy 2|p|²/m is under 0.01 eV. The first transition at that point whose mean Kane energy is 1 eV or more lies 0.67 eV higher.", "Some polarisation reaches 1 per μm at 1.28 eV, and at 1.46 eV all of them do, a spread of 0.18 eV. The first polarisation lies nearly perpendicular to the ab plane and the last at 6° from a, 87° apart.", "Up to 8 eV, the mean ε₂, smoothed by 0.1 eV, has a peak of 15 at 2.5 eV.", "Light of 589 nm lies above the direct gap, so the index there is the real part of a complex one, which we haven't tested and which can change fast with the wavelength. The mean index doesn't rise from 656 nm to 486, where it is 4.50 and 3.34, so it has no Abbe number.", "Sunlight (AM1.5G) offers 38.3 mA/cm² above the band gap of 1.24 eV, of which a film 500 nm thick on a mirror, with no reflection at its front, absorbs 35.6. With only the radiative loss of a perfect absorber with that gap, a film's efficiency would be 30.8%. That is as uncertain as the absorption near the edge.", "The shift exceeds the gap that it corrects, so the strength of the absorption near the edge is uncertain. Where that absorption is strong, the index is uncertain too, even at long wavelengths. In a magnet one shift for all transitions is crude, and those within an ion's own shell, which colour many such crystals, are missing. Its magnetic order, with its orbitals, has less symmetry than the given structure, and so adds to any difference between polarisations. Domains, or warmth, would average that part out.", "The remaining notes are on the crystal's structure and ground state.", "In its magnetic order, a distortion shifts atoms by up to 0.02 Å, which is averaged out in the structure that is given."]}, "run_times": {"this_property": ["HSE06 single point with band energies (28 atoms, 18 k-points, bands at 7 k-points, spin-polarised): 88 s on 32 vCPUs (AMD EPYC).", "r²SCAN single point with independent-particle optics (28 atoms, 72 k-points, 36-point k-mesh for the optics, 361 bands, k·p interpolation between the k-points, spin-polarised): 3.3 min on 16 vCPUs (AMD EPYC).", "r²SCAN single point with independent-particle optics (28 atoms, 72 k-points, 1 k-point for the optics, 119 empty bands, spin-polarised): 84 s on 16 vCPUs (AMD EPYC).", "Together these used 2.0 vCPU-hours."]}}